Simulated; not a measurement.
{"subject": "A step of wet etching: the Si–H bond of Si–H at a corner of a ten-atom cage cut from silicon and capped with H, as on a (111) face, attacked in water by peracetic acid with HF, as an oxidant, with 3 further water molecules", "context": "The cluster is a free molecule that stands for one site of silicon, with no lattice to hold it. The etchant is met in mixtures of HF, H₂O₂ and acetic acid. Clusters and etchants are crossed systematically, so this needn't be a workable etch, and one step's rate isn't a film's etch rate.", "cluster_smiles": "[SiH2]1[SiH]2[SiH2][SiH]3[SiH2][SiH]1[SiH2][Si:1]([H:2])([SiH2]2)[SiH2]3", "etchant_smiles": "[OH:3][O:4]C(C)=O.F", "numbered_atoms": "1 is the centre, 2 leaves it, and 3 or an atom like it attacks, and parts from 4. Protons on N, O, S and halogens are free to move, so the names are of the starting forms.", "total_charge": 0, "method": {"search": "A learned potential (OrbMol-v2), with a correction for the solvent that we fitted to DFT, searched at random for the complexes, intermediates and saddles, with protons passing directly or by way of the other molecules. It kept only paths on which the named etchant breaks the named bond, though a water may bind the centre too, and which leave the cluster's other bonds whole. So an attack by another of the molecules, on another bond or on a capping group may be faster. Most of that search ran on a quicker network that we taught to copy the potential, which then refined the lowest. A further search sought only a 1,2-shift, in which the oxidant's O binds one end of the bond, and the other end moves on to it as the oxidant splits. All structures are closed shells, so no path by way of radicals, or of the solid's own electrons and holes, was searched.", "structures_and_vibrations": "B3LYP-D4 in PySCF, in a C-PCM continuum of water with SMD's radii (but at least 2 Å for metals), then converged the lowest candidates, followed each saddle downhill to both its ends by relaxations in short steps, and gave the vibrations, by differences of its forces. Its basis is def2-SVP on H to F, and def2-TZVP on heavier atoms without the main groups' f functions, with diffuse functions on N, chalcogens and halogens. Every structure, vibration and energy here is from DFT or beyond. ", "energies": "Final energies are single points by PySCF, in the def2-TZVPD basis with density fitting, in SMD's continuum of water at 25 °C, with SMD18's radii for Br and I and at least 2 Å for each metal. Elements past Kr have def2's scalar-relativistic core potentials, and there is no other relativity, no spin–orbit coupling and no counterpoise correction. The second continuum is C-PCM, with 1.2 times the van der Waals radii (1.32 Å for H, and at least 2.4 Å for metals) and no surface tensions. The values in a vacuum are on the same structures. There most ions with two or more negative charges don't bind their last electrons, which only the basis holds in. CCSD(T) is a composite estimate of its basis limit in a vacuum, with ωB97M-V's solvation energy added: Hartree–Fock in quadruple zeta, MP2's correlation extrapolated from triple and quadruple zeta (both by PySCF), and Psi4's DLPNO-CCSD(T) less its local MP2 in triple zeta, with its normal cut-offs, but for a tight one on pairs and looser ones on triples. The bases are jun-cc-pV(n+d)Z for H, B to F and Al to Cl, cc-pwCVnZ for the d block, and aug-cc-pwCVnZ less its highest diffuse shell for the heavier p block, with core potentials from Cu on. The d block's outer cores and the heavier p block's d shells are correlated, and other cores are frozen. On 14 small reactions of ours, the local approximation was 0.014 eV (0.6% of their mean size) from canonical CCSD(T) on average, and at most 0.04 eV (3%), and bound every complex a little too weakly.", "charges_and_bond_orders": "Charges, Wiberg's bond orders (both in intrinsic atomic orbitals) and frontier levels are ωB97M-V's in SMD. Atoms are numbered by their lines in that point's own structure, and angles are in degrees.", "free_energies": "A free energy adds to each method's energy the zero-point and thermal terms of a rigid rotor and harmonic oscillator, with Grimme's free-rotor entropy for soft modes, at 1 mol/L. Each state is the lowest arrangement that was found for it, with no symmetry number or entropy of conformers, so values are for one bond. Changes of conformer and of hydrogen bonds, the moves of protons away from an intermediate's centre or within the reactants' and products' complexes, and a metal's uptake of water are all taken to be fast.", "barriers_and_rates": "The barrier is the largest rise in free energy along the path, from the separate reactants, their complex, or any intermediate that is reached before that rise's top. B3LYP-D4, with estimated thermal terms, judges which minima off the path are so reached. But where such a minimum seemed deep enough to raise the barrier, and its way in lay within about 30 kJ/mol of that top, ωB97M-V at 25 °C settles it for all methods. Every method's barrier is along the path that is lowest by ωB97M-V, which needn't be its own lowest. Rates are Eyring's, with no tunnelling or recrossing. The continuum is that of pure water at 25 °C at every temperature, which is a rough stand-in for a hot or concentrated bath, and its own entropy is counted in the energy. Bringing molecules together costs a gas's entropy here, so a barrier from the separate reactants probably grows too fast with temperature, by roughly 15 kJ/mol in 100 K, and these rates give no reliable activation energy."}, "known_errors": "These calculations missed their check against measurements, in every method. On 31 measured rates of molecules in water, ωB97M-V's barriers are 13 kJ/mol (17%) off on average, which is over a hundredfold in rate. It orders 49 of 53 clearly different pairs of molecules' rates rightly, but its differences are about as far off as the measured ones are large. Against 19 etch rates of Si, Ge and their compounds, each taken as one site's barrier, it's 27 kJ/mol (30%) off, and orders only 16 of 21 clear pairs rightly, so it doesn't predict selectivities. Its 22 activation energies are 30 kJ/mol (51%) too low on average. No molecule tested an oxidation, fluoride's attack on Si, or any bond of Si or Ge but Si–O, and nothing tested HfO₂, ZrO₂, a low-k film or any III–V compound but AlN. For Si–Si and Si–H bonds, ωB97M-V's barriers are 4 kJ/mol (5%) off on average against five etch rates of silicon, in baths with no oxidant. In our oxidations by peroxides, ωB97M-V is on average 14 kJ/mol (about 12% of the barrier) above CCSD(T) at 100 highest saddles whose O–O is over 1.7 Å, by up to 49, but on average level with it at 292 shorter ones. So a barrier with a long O–O is probably too high, and its choice between two mechanisms with unlike O–O lengths is unreliable. The products' complex is the lowest oxidised form that was found, which may lie further steps beyond the last saddle. In our own tests, three new searches in place of the one, with an earlier and less thorough way of following them up, moved 102 barriers by 4 kJ/mol (6%) on average, 13 of them by over 10, and by at most 26. Converging and vibrating the structures again in a triple-zeta basis on every atom moved 21 smaller cases' barriers by 1.2 kJ/mol (1.4%) on average, and by at most 4. The forces leave out the grid's response. Adding it, on a finer grid, moved 34 structures' free energies by 0.3 kJ/mol on average (0.4% of a typical barrier), and by at most 3.", "separate_reactants": {"about": "The zero of every level is the cluster alone at 1 mol/L, and the etchant together with its waters at 1 mol/L, each in the continuum. That leaves out the coming together of C₂H₄O₃ and HF from a dilute bath, whose free energy is +7 kJ/mol by ωB97M-V at 1 mol/L, from three waters round each.", "cluster": {"centre": "Si8", "centre's_charge": 0.03, "centre's_neighbours": [{"atoms": "Si8–H22", "group": "H, which leaves", "length_ang": 1.492, "bond_order": 0.96, "charge": -0.08}, {"atoms": "Si8–Si7", "group": "SiH₂(Si)", "length_ang": 2.347, "bond_order": 0.99, "charge": 0.24, "angle_from_the_leaving_atom": 110}, {"atoms": "Si8–Si9", "group": "SiH₂(Si)", "length_ang": 2.347, "bond_order": 0.99, "charge": 0.24, "angle_from_the_leaving_atom": 110}, {"atoms": "Si8–Si10", "group": "SiH₂(Si)", "length_ang": 2.347, "bond_order": 0.99, "charge": 0.24, "angle_from_the_leaving_atom": 110}], "highest_filled_eV": -9.508, "lowest_empty_eV": 0.382}, "etchant_with_its_waters": {"molecules": "C₂H₄O₃ + HF + 3 H₂O", "highest_filled_eV": -11.069}}, "mechanism": "oxidation in one step", "lowest_path_found": [{"point": "the reactants' complex", "molecules": "Si₁₀H₁₆ + C₂H₄O₃ + HF + 3 H₂O", "free_energy_at_25_C_kJ_per_mol": {"ωB97M-V": 23.2, "PBE0-D3(BJ)": 20.3, "r²SCAN-D4": 27.3, "LC-ωPBE-D3(BJ)": 18.4, "ωB97M-V in C-PCM": 35.2}, "energy_without_thermal_terms_by_ωB97M-V_kJ_per_mol": -31.2, "centre": "Si8", "centre's_charge": 0.03, "centre's_neighbours": [{"atoms": "Si8–H9", "group": "H, which leaves", "length_ang": 1.492, "bond_order": 0.96, "charge": -0.08}, {"atoms": "Si8–Si7", "group": "SiH₂(Si)", "length_ang": 2.348, "bond_order": 0.99, "charge": 0.24, "angle_from_the_leaving_atom": 110}, {"atoms": "Si8–Si10", "group": "SiH₂(Si)", "length_ang": 2.347, "bond_order": 0.99, "charge": 0.24, "angle_from_the_leaving_atom": 110}, {"atoms": "Si8–Si11", "group": "SiH₂(Si)", "length_ang": 2.348, "bond_order": 0.99, "charge": 0.24, "angle_from_the_leaving_atom": 110}]}, {"point": "saddle 1", "what": "Between the two ends of its descents, Si8–O12 forms, H9–O12 forms, Si8–H9 breaks, O12–O13 breaks, H36 moves from O19 to O16 and H40 moves from O12 to F17.", "unstable_mode_per_cm": "580i", "that_mode_mostly_changes": ["H9–O12", "O12–O13"], "free_energy_at_25_C_kJ_per_mol": {"ωB97M-V": 134.8, "PBE0-D3(BJ)": 114.3, "r²SCAN-D4": 84.7, "LC-ωPBE-D3(BJ)": 153.6, "ωB97M-V in C-PCM": 142.6}, "energy_without_thermal_terms_by_ωB97M-V_kJ_per_mol": 87.1, "centre": "Si8", "centre's_charge": 0.33, "centre's_neighbours": [{"atoms": "Si8–H9", "group": "H, which leaves", "length_ang": 1.558, "bond_order": 0.67, "charge": -0.08}, {"atoms": "Si8–Si7", "group": "SiH₂(Si)", "length_ang": 2.347, "bond_order": 0.96, "charge": 0.21, "angle_from_the_leaving_atom": 119}, {"atoms": "Si8–Si10", "group": "SiH₂(Si)", "length_ang": 2.352, "bond_order": 0.95, "charge": 0.2, "angle_from_the_leaving_atom": 123}, {"atoms": "Si8–Si11", "group": "SiH₂(Si)", "length_ang": 2.417, "bond_order": 0.85, "charge": 0.13, "angle_from_the_leaving_atom": 86}, {"atoms": "Si8–O12", "group": "O(O)", "length_ang": 1.887, "bond_order": 0.38, "charge": -0.51, "hydrogen_bonds_accepted": 1, "angle_from_the_leaving_atom": 60}], "other_changing_bonds": [{"atoms": "H9–O12", "length_ang": 1.759, "bond_order": 0.18}, {"atoms": "O12–O13", "length_ang": 1.683, "bond_order": 0.68}, {"atoms": "O12–H40", "length_ang": 1.409, "bond_order": 0.26}, {"atoms": "O16–H36", "length_ang": 1.562, "bond_order": 0.16}, {"atoms": "F17–H40", "length_ang": 1.019, "bond_order": 0.55}]}, {"point": "the products' complex", "molecules": "Si₁₀H₁₆O + C₂H₄O₂ + HF + 3 H₂O", "free_energy_at_25_C_kJ_per_mol": {"ωB97M-V": -381.4, "PBE0-D3(BJ)": -382.2, "r²SCAN-D4": -376.8, "LC-ωPBE-D3(BJ)": -385.6, "ωB97M-V in C-PCM": -375.1}, "energy_without_thermal_terms_by_ωB97M-V_kJ_per_mol": -448.1, "centre": "Si8", "centre's_charge": 0.52, "centre's_neighbours": [{"atoms": "Si8–H9", "group": "H(O), which leaves", "length_ang": 3.11, "bond_order": 0, "charge": 0.39}, {"atoms": "Si8–Si7", "group": "SiH₂(Si)", "length_ang": 2.344, "bond_order": 0.97, "charge": 0.22}, {"atoms": "Si8–Si10", "group": "SiH₂(Si)", "length_ang": 2.351, "bond_order": 0.95, "charge": 0.2}, {"atoms": "Si8–Si11", "group": "SiH₂(Si)", "length_ang": 2.353, "bond_order": 0.95, "charge": 0.19}, {"atoms": "Si8–O12", "group": "OH", "length_ang": 1.685, "bond_order": 0.72, "charge": -0.84, "hydrogen_bonds_accepted": 1}]}], "barrier": {"at_25_C_kJ_per_mol": {"ωB97M-V": 134.8, "PBE0-D3(BJ)": 114.3, "r²SCAN-D4": 84.7, "LC-ωPBE-D3(BJ)": 153.6, "ωB97M-V in C-PCM": 142.6}, "range_over_the_methods_kJ_per_mol": 68.9, "that_range_as_percent_of_ωB97M-V's_barrier": 51, "by_ωB97M-V_it_runs": "from the separate reactants to saddle 1", "its_parts_by_ωB97M-V_kJ_per_mol": {"energy_in_a_vacuum": 92.5, "the_continuum": -5.4, "zero_point_energy": -5.7, "thermal_enthalpy": 3.4, "minus_T_times_entropy": 50.0}, "the_same_rise_by_the_structures'_B3LYP-D4_kJ_per_mol": 119.3}, "rates": [{"celsius": 25, "barrier_by_ωB97M-V_kJ_per_mol": 134.8, "log10_of_the_rate_per_second_with_1_mol_per_L_of_etchant_with_its_parts_together": {"ωB97M-V": -10.8, "PBE0-D3(BJ)": -7.2, "r²SCAN-D4": -2.0, "LC-ωPBE-D3(BJ)": -14.1, "ωB97M-V in C-PCM": -12.2}}, {"celsius": 80, "barrier_by_ωB97M-V_kJ_per_mol": 144.9, "log10_of_the_rate_per_second_with_1_mol_per_L_of_etchant_with_its_parts_together": {"ωB97M-V": -8.6, "PBE0-D3(BJ)": -5.5, "r²SCAN-D4": -1.2, "LC-ωPBE-D3(BJ)": -11.4, "ωB97M-V in C-PCM": -9.7}}], "rival_saddles": [{"between_the_same_states_as": "saddle 1", "point": "saddle 2", "what": "Between the two ends of its descents, Si8–O12 forms, H9–O12 forms, Si8–H9 breaks, O12–O13 breaks, H36 moves from O12 to O20 and H41 moves from F17 to O18.", "unstable_mode_per_cm": "801i", "that_mode_mostly_changes": ["H9–O12", "Si8–H9"], "free_energy_at_25_C_kJ_per_mol": {"ωB97M-V": 135.8, "PBE0-D3(BJ)": 102.4, "r²SCAN-D4": 70.2, "LC-ωPBE-D3(BJ)": 152.1, "ωB97M-V in C-PCM": 140.7}, "energy_without_thermal_terms_by_ωB97M-V_kJ_per_mol": 94.6, "centre": "Si8", "centre's_charge": 0.06, "centre's_neighbours": [{"atoms": "Si8–H9", "group": "H, which leaves", "length_ang": 1.591, "bond_order": 0.65, "charge": 0.02}, {"atoms": "Si8–Si7", "group": "SiH₂(Si)", "length_ang": 2.345, "bond_order": 0.98, "charge": 0.26, "angle_from_the_leaving_atom": 105}, {"atoms": "Si8–Si10", "group": "SiH₂(Si)", "length_ang": 2.343, "bond_order": 0.99, "charge": 0.25, "angle_from_the_leaving_atom": 110}, {"atoms": "Si8–Si11", "group": "SiH₂(Si)", "length_ang": 2.343, "bond_order": 0.99, "charge": 0.25, "angle_from_the_leaving_atom": 108}, {"atoms": "Si8–O12", "group": "OH(O)", "length_ang": 2.888, "bond_order": 0.11, "charge": -0.43, "hydrogen_bonds_accepted": 0, "angle_from_the_leaving_atom": 13}], "other_changing_bonds": [{"atoms": "H9–O12", "length_ang": 1.383, "bond_order": 0.28}, {"atoms": "O12–O13", "length_ang": 1.752, "bond_order": 0.61}, {"atoms": "F17–H41", "length_ang": 1.062, "bond_order": 0.49}, {"atoms": "O18–H41", "length_ang": 1.311, "bond_order": 0.33}]}], "net_reaction": {"about": "That bond's reaction with the neutral reagent, between separate molecules in the continuum with no explicit water, each at 1 mol/L but for water, which is pure. The path's own products may differ from these, as by taking up water. Against eight measured equilibria, ωB97M-V's net reactions are 28 kJ/mol (109%) too favourable for the four in which HF replaces a borate's OH, and 6 (47%) off on average for the rest.", "smiles": "CC(=O)OO + [SiH2]1[SiH]2[SiH2][SiH]3[SiH2][SiH]1[SiH2][SiH]([SiH2]2)[SiH2]3 >> CC(=O)O + O[Si]12[SiH2][SiH]3[SiH2][SiH]([SiH2][SiH]([SiH2]3)[SiH2]1)[SiH2]2", "free_energy_at_25_C_kJ_per_mol": {"ωB97M-V": -398.3, "PBE0-D3(BJ)": -390.1, "r²SCAN-D4": -385.6, "LC-ωPBE-D3(BJ)": -399.4, "CCSD(T)": -405.0, "ωB97M-V in C-PCM": -393.7}, "energy_without_thermal_terms_by_ωB97M-V_kJ_per_mol": -406.6}, "starts_in_the_search": 10335, "doubts": ["Some of these results are doubtful; see the notes after them."], "series": ["Si–H on cages cut from silicon, in which what changes is the site", "Si–H at a corner of a ten-atom cage cut from silicon and capped with H, as on a (111) face with each etchant"], "structures_ang": {"the separate cluster": ["Si 2.608 -0.470 -0.555", "Si 1.339 -1.629 1.045", "Si -0.480 -2.666 -0.016", "Si -1.821 -1.046 -1.058", "Si -0.543 0.114 -2.649", "Si 1.279 1.159 -1.601", "Si 0.479 2.664 0.014", "Si -0.793 1.516 1.619", "Si 0.545 -0.113 2.651", "Si -2.605 0.468 0.556", "H 3.126 -1.426 -1.574", "H 3.776 0.179 0.103", "H 2.189 -2.660 1.708", "H -1.287 -3.418 0.986", "H 0.016 -3.638 -1.030", "H -2.979 -1.706 -1.727", "H -0.052 -0.833 -3.688", "H -1.392 1.138 -3.322", "H 2.089 1.896 -2.615", "H -0.364 3.701 -0.643", "H 1.624 3.352 0.674", "H -1.299 2.478 2.642", "H -0.253 -0.840 3.678", "H 1.694 0.539 3.339", "H -3.433 -0.253 1.562", "H -3.466 1.494 -0.097"], "the reactants' complex": ["Si -0.101 -0.882 0.421", "Si -1.117 -0.900 -1.694", "Si -1.075 1.272 -2.581", "Si -2.246 2.737 -1.169", "Si -1.237 2.745 0.951", "Si -1.262 0.576 1.846", "Si -3.486 -0.146 2.051", "Si -4.516 -0.158 -0.059", "H -5.930 -0.616 0.075", "Si -3.345 -1.610 -1.484", "Si -4.468 2.010 -0.960", "O 4.218 0.477 -1.987", "O 3.382 -0.669 -2.161", "C 3.492 -1.573 -1.163", "C 2.700 -2.804 -1.475", "O 4.169 -1.386 -0.171", "F 2.841 1.708 2.075", "O 3.241 -2.451 2.229", "O 2.725 2.110 -0.607", "O 2.454 -0.222 3.448", "H 1.310 -0.439 0.296", "H -0.103 -2.255 0.995", "H -0.382 -1.826 -2.603", "H -1.678 1.284 -3.943", "H 0.339 1.730 -2.703", "H -2.221 4.114 -1.742", "H -1.978 3.669 1.854", "H 0.164 3.237 0.842", "H -0.612 0.577 3.191", "H -3.521 -1.515 2.636", "H -4.229 0.762 2.969", "H -3.382 -2.994 -0.934", "H -3.996 -1.634 -2.823", "H -5.222 2.941 -0.074", "H -5.129 2.014 -2.295", "H 2.656 0.865 2.643", "H 1.913 -2.606 -2.214", "H 3.396 -3.553 -1.887", "H 2.272 -3.202 -0.546", "H 3.640 -2.174 1.374", "H 3.952 -2.901 2.710", "H 2.708 1.899 0.352", "H 3.624 1.104 -1.450", "H 1.801 2.076 -0.896", "H 2.727 -1.075 2.999", "H 1.512 -0.316 3.665"], "saddle 1": ["Si -2.851 0.184 2.992", "Si -3.285 -0.467 0.780", "Si -3.442 -2.804 0.663", "Si -1.397 -3.724 1.344", "Si -1.051 -3.139 3.588", "Si -0.860 -0.806 3.742", "Si 0.936 -0.053 2.428", "Si 0.570 -0.369 0.131", "H 1.788 -0.564 -0.820", "Si -1.558 0.299 -0.615", "Si 0.325 -2.772 0.057", "O 1.499 1.143 -0.513", "O 1.090 2.718 -0.080", "C 0.692 3.419 -1.102", "C 0.144 4.769 -0.713", "O 0.713 3.045 -2.280", "F 3.897 1.382 -0.229", "O 0.563 -1.057 -3.774", "O 1.848 1.181 -3.632", "O 4.251 0.750 -2.863", "H -2.736 1.669 3.065", "H -3.983 -0.222 3.872", "H -4.571 0.145 0.331", "H -3.750 -3.211 -0.737", "H -4.556 -3.287 1.528", "H -1.441 -5.211 1.210", "H 0.197 -3.775 4.098", "H -2.178 -3.616 4.439", "H -0.623 -0.416 5.164", "H 1.183 1.383 2.744", "H 2.163 -0.801 2.833", "H -1.789 -0.251 -1.985", "H -1.679 1.780 -0.726", "H 1.609 -3.411 0.487", "H 0.126 -3.203 -1.363", "H 1.404 1.836 -2.988", "H 0.471 5.074 0.289", "H 0.442 5.514 -1.464", "H -0.956 4.688 -0.718", "H 2.888 1.269 -0.314", "H -0.354 -0.967 -3.468", "H 0.939 -1.761 -3.220", "H 1.337 0.299 -3.633", "H 2.814 1.010 -3.320", "H 4.289 0.996 -1.913", "H 4.884 1.334 -3.311"], "the products' complex": ["Si -0.909 0.895 -4.780", "Si -2.442 1.214 -3.032", "Si -3.550 -0.809 -2.594", "Si -1.992 -2.453 -1.978", "Si -0.461 -2.763 -3.730", "Si 0.656 -0.748 -4.181", "Si 1.818 -0.054 -2.262", "Si 0.294 0.261 -0.509", "H 2.265 2.170 0.955", "Si -1.283 1.899 -1.107", "Si -0.837 -1.751 -0.057", "O 1.185 0.750 0.835", "O -0.173 0.853 3.176", "C -0.538 -0.204 3.711", "C -1.863 -0.342 4.395", "O 0.183 -1.297 3.691", "F 3.857 0.431 4.237", "O 2.267 2.180 3.838", "O 2.458 -1.155 2.462", "O 2.770 2.947 1.292", "H -1.632 0.471 -6.012", "H -0.208 2.175 -5.078", "H -3.435 2.259 -3.417", "H -4.290 -1.249 -3.809", "H -4.540 -0.616 -1.498", "H -2.700 -3.736 -1.696", "H 0.527 -3.815 -3.359", "H -1.180 -3.220 -4.952", "H 1.626 -0.949 -5.297", "H 2.825 -1.080 -1.872", "H 2.540 1.221 -2.534", "H -2.240 2.106 0.016", "H -0.593 3.194 -1.364", "H 0.138 -2.796 0.363", "H -1.796 -1.542 1.063", "H 0.688 0.835 1.689", "H -1.790 -1.009 5.265", "H -2.250 0.642 4.685", "H -2.563 -0.800 3.675", "H 2.254 -0.515 1.748", "H 1.406 1.732 3.699", "H 3.176 1.203 4.083", "H 3.065 -0.675 3.064", "H 1.078 -1.193 3.199", "H 3.690 2.783 1.034", "H 2.497 2.551 2.941"], "saddle 2": ["Si -3.098 0.340 3.466", "Si -2.413 2.161 2.152", "Si -3.953 2.515 0.415", "Si -4.110 0.593 -0.925", "Si -4.826 -1.210 0.398", "Si -3.295 -1.587 2.138", "Si -1.196 -2.088 1.209", "Si -0.510 -0.235 -0.054", "H 0.902 -0.646 -0.663", "Si -0.300 1.720 1.218", "Si -1.997 0.104 -1.832", "O 1.780 -0.804 -1.718", "O 2.967 -1.073 -2.979", "C 4.126 -1.425 -2.500", "C 5.113 -1.804 -3.584", "O 4.426 -1.470 -1.305", "F 3.194 2.343 0.028", "O 3.910 0.202 0.758", "O 2.460 -0.921 2.745", "O 1.740 1.786 -2.161", "H -4.413 0.647 4.095", "H -2.110 0.100 4.554", "H -2.320 3.385 3.000", "H -3.518 3.675 -0.411", "H -5.290 2.831 0.990", "H -5.082 0.825 -2.032", "H -6.166 -0.904 0.972", "H -4.949 -2.437 -0.436", "H -3.746 -2.737 2.974", "H -0.204 -2.377 2.280", "H -1.286 -3.274 0.315", "H 0.110 2.847 0.342", "H 0.715 1.542 2.290", "H -2.062 -1.127 -2.664", "H -1.524 1.229 -2.682", "H 1.754 0.188 -1.940", "H 6.049 -1.253 -3.410", "H 5.323 -2.881 -3.482", "H 4.731 -1.599 -4.591", "H 1.781 -0.321 3.091", "H 3.493 1.380 0.363", "H 3.971 -0.429 -0.002", "H 1.971 -1.720 2.492", "H 3.328 -0.216 1.446", "H 2.238 2.028 -2.957", "H 2.287 2.101 -1.404"]}, "notes_on_the_results": {"doubts": ["By PBE0-D3(BJ) and r²SCAN-D4, saddle 2 is lower than saddle 1, so their own lowest path would cross that one."]}, "run_times": ["search by a learned potential (OrbMol-v2) plus a model of solvation, 2 runs (46 atoms): 728 to 1,373 s each on 32 vCPUs (AMD EPYC).", "convergence of saddles, with the descents to their ends, by B3LYP-D4 in C-PCM water, in PySCF, 2 runs (46 atoms): 4,357 to 4,601 s each on 32 vCPUs (AMD EPYC).", "relaxation of the lowest candidates by B3LYP-D4 in C-PCM water, in PySCF, 2 runs (46 atoms): 1,809 to 2,472 s each on 32 vCPUs (AMD EPYC).", "vibrations by B3LYP-D4 in C-PCM water, in PySCF, 18 runs (26 to 46 atoms): 543 to 2,764 s each on 32 vCPUs (AMD EPYC, Intel Xeon).", "def2-TZVPD single points in PySCF, in four functionals in SMD water, and in ωB97M-V also in C-PCM and a vacuum, 4 runs (46 atoms): 1,809 to 2,339 s each on 16 vCPUs (AMD EPYC).", "search by a learned potential (OrbMol-v2) plus a model of solvation, 4 runs (20 to 27 atoms): 37 to 1,059 s each on 16 vCPUs (AMD EPYC).", "relaxation of the lowest candidates by B3LYP-D4 in C-PCM water, in PySCF, 2 runs (26 to 27 atoms): 52 to 78 s each on 16 vCPUs (AMD EPYC).", "relaxation of the lowest candidates by B3LYP-D4 in C-PCM water, in PySCF, 4 runs (8 to 20 atoms): 30 to 468 s each on 4 vCPUs (AMD EPYC).", "vibrations by B3LYP-D4 in C-PCM water, in PySCF, 2 runs (20 atoms): 291 to 301 s each on 16 vCPUs (AMD EPYC).", "def2-TZVPD single points in PySCF, in four functionals in SMD water, and in ωB97M-V also in C-PCM and a vacuum, 5 runs (8 to 26 atoms): 44 to 874 s each on 4 vCPUs (AMD EPYC).", "search by a learned potential (OrbMol-v2) plus a model of solvation, 2 runs (8 to 9 atoms): 22 to 279 s each on 4 vCPUs (AMD EPYC).", "vibrations by B3LYP-D4 in C-PCM water, in PySCF, 2 runs (8 to 9 atoms): 50 to 58 s each on 4 vCPUs (AMD EPYC).", "def2-TZVPD single points in PySCF, in four functionals in SMD water, and in ωB97M-V also in C-PCM and a vacuum (27 atoms): 598 s on 8 vCPUs (AMD EPYC)."]}